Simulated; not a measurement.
{"formula": "Ti4FeRh5", "space_group": "P4/mmm", "property": "magnetocrystalline anisotropy and orbital moments", "method": {"name": "r²SCAN with spin–orbit coupling, in the projected form, by second variation, summed by tetrahedra", "program": "dft", "known_error": "On 20 ferromagnetic metals in our tests, given their measured structures and orders, it had the measured easy direction for 16 and the anisotropy constant within a factor of two for 10, but another order can reverse its sign. r²SCAN has no unique form for spins that can tilt. On 60 random magnets with small cells, in the DFT code but with smearing, older PAW data and coarser k-meshes, the spin–orbit part in its multicollinear form, which we trust less, differed from the projected form's by a median of 21%, and had the other sign for 6. In the projected form, second variation came within 10% of self-consistent runs for 56 of the 58 of those that had both."}, "notes": ["The anisotropy is for 0 K, and includes the dipolar energy. We haven't tested the orbital moments against measurements.", "An element's sites are numbered as they come in the structure.", "The remaining notes are on the crystal's structure and ground state.", "r²SCAN puts the magnetic metals Cr, Fe and Co too low in energy beside many of their compounds, so one that has been made can seem unstable, most of all where that element is among its competing phases.", "r²SCAN can give a metal moments that are too large, or that the real one lacks, and can choose the wrong order."], "caution": "The crystal's structure or ground state is in some doubt; see the notes after the results.", "values": {"anisotropy_constant_MJ_per_m3": -0.38, "anisotropy_energy_meV_per_magnetic_atom": -0.35, "easy_plane_at_right_angles_to": "c", "direction_is_clear_of_the_k_point_error": true, "field_that_turns_it_out_of_the_plane_T": 3.6, "spin_magnetisation_T": 0.27, "orbital_moments_μB": {"spins along c": {"Fe": 0.051, "Rh2": 0.027}, "spins along a": {"Fe": 0.055, "Rh2": 0.016}}}, "structure": {"cell": {"a": 3.155, "c": 14.52}, "sites": [["Ti", "2g", 0, 0, 0.1876], ["Ti", "2g", 0, 0, 0.3972], ["Fe", "1a", 0, 0, 0], ["Rh", "1d", 0.5, 0.5, 0.5], ["Rh", "2h", 0.5, 0.5, 0.0971], ["Rh", "2h", 0.5, 0.5, 0.2966]], "relaxed_in": "r²SCAN", "starting_structure": "a calculated one from the Alexandria database"}, "ground_state": {"method": "r²SCAN", "program": "dft", "energy_above_hull_meV_per_atom": 69, "magnetic_order": "ferromagnetic", "kind_of_order_is_decided_in_this_method": false}, "notes_on_the_results": {"notes": ["Spin–orbit coupling is added to the collinear state by second variation. In r²SCAN the spin moments within atomic spheres are Ti1 −0.11, Ti2 −0.04, Fe 3.19, Rh2 0.32 μB. The magnetic atoms are taken to be those of Fe.", "The spins lie in the plane at right angles to c. Along c they cost 0.347 meV per magnetic atom more, so K = −0.384 MJ/m³, to within about 0.052 from the k-points and how they are summed.", "In meV per magnetic atom, the energy along a less that along c is made of −0.232 from spin–orbit coupling in second variation with smearing, +0.002 from removing the smearing and −0.116 from the dipolar fields between the atoms (without a sample's shape). Half the change in each element's spin–orbit energy is Ti +0.017, Fe −0.161, Rh −0.073. That splits what two elements cause together equally between them, and would add up to the first part if second order were exact.", "Orbital moments are means over a site's atoms, projected on orthogonalised (Löwdin) atomic orbitals, in second variation, and positive where parallel to the atom's spin.", "As a magnet it has no easy axis, and so no magnetic hardness.", "The dipolar part is summed over the spin density of the run without spin–orbit coupling. It leaves out each atom's field on itself, taking an atom to be all the points that lie nearest to it. With touching spheres as the atoms, it would be −0.117 meV per magnetic atom, in place of −0.116.", "In its projected form, r²SCAN sees the spin density only along the direction that is being tested, so a tilt of the spins away from that direction has no exchange field.", "The finest k-mesh has 2,304 points. The directions' energies are summed on it by tetrahedra, which have no smearing but converge more slowly with the k-mesh. The density, the spin and orbital moments and the elements' shares have a Gaussian smearing of 0.1 eV. The PAW data and the cutoff, of 561 eV, are the defaults of the DFT code.", "The remaining notes are on the crystal's structure and ground state.", "The magnetic order is undecided, since the lowest states are too close to rank with confidence."]}, "run_times": {"this_property": ["r²SCAN single point (10 atoms, 288 k-points, spin-polarised): 54 s on 4 vCPUs (Intel Xeon).", "NumPy and SciPy, dipolar sum over the spin density: 8 s on 4 vCPUs (Intel Xeon).", "r²SCAN single point with force-theorem magnetic anisotropy, continued from the converged state (10 atoms, 288 k-points, 2,304-point k-mesh for the non-self-consistent bands, spin-polarised): 5.8 min on 4 vCPUs (Intel Xeon).", "Together these used 27 vCPU-minutes."]}}